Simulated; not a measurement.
{"formula": "C8H10CdClN5O2S2", "space_group": "P2_1", "property": "effective masses", "method": {"name": "r²SCAN+rVV10 without spin–orbit coupling or phonons, as the bare bands' conductivity masses, averaged over each edge's carriers at 300 K", "program": "The DFT code and BoltzTraP2 26.3.1", "known_error": "We have no test on bands as narrow as its holes', whose masses depend strongly on the functional, and whose real carriers often hop as small polarons, while in our tests the electrons' masses of 12 semiconductors were 8% off HSE06's."}, "notes": ["A carrier's mass is the harmonic mean over directions.", "The distance to the next band is the least at one k-point, among the states within 0.1 eV of the edge.", "The remaining notes are on the crystal's structure and ground state.", "The gap in r²SCAN+rVV10 is typically 20 to 30% too narrow, by our tests."], "structure": {"cell": {"a": 6.927, "b": 10.2, "c": 9.261, "beta": 106.72}, "sites": [["Cd", "2a", 0.0765, -0.0009, 0.436], ["C", "2a", 0.0117, 0.7584, 0.9627], ["C", "2a", 0.0399, 0.6641, 0.8663], ["C", "2a", 0.0718, 0.5864, 0.2824], ["C", "2a", 0.084, 0.715, 0.3683], ["C", "2a", 0.2231, 0.5901, 0.8772], ["C", "2a", 0.2819, 0.213, 0.2516], ["C", "2a", 0.3908, 0.4351, 0.7922], ["C", "2a", 0.4059, 0.6051, 0.9817], ["O", "2a", -0.0014, 0.723, 0.4706], ["O", "2a", 0.173, 0.8103, 0.3268], ["N", "2a", 0.0864, 0.4724, 0.3814], ["N", "2a", 0.1271, 0.1392, 0.2545], ["N", "2a", 0.2158, 0.494, 0.7705], ["N", "2a", 0.425, 0.3355, 0.7081], ["N", "2a", 0.4648, 0.2059, 0.3532], ["H", "2a", 0.0209, 0.3924, 0.3218], ["H", "2a", 0.0769, 0.0858, 0.8008], ["H", "2a", 0.1133, 0.793, 0.0671], ["H", "2a", 0.1857, 0.5843, 0.222], ["H", "2a", 0.2349, 0.4499, 0.4271], ["H", "2a", 0.3055, 0.2907, 0.6354], ["H", "2a", 0.4514, 0.6725, 0.0752], ["H", "2a", 0.4727, 0.1508, 0.4466], ["H", "2a", 0.4334, 0.8136, 0.2963], ["H", "2a", 0.4475, 0.7874, 0.6325], ["S", "2a", 0.2307, 0.3181, 0.0969], ["S", "2a", 0.4253, 0.9928, 0.0493], ["Cl", "2a", 0.4243, 0.0138, 0.6303]], "relaxed_in": "r²SCAN+rVV10", "starting_structure": "a measured one from the Crystallography Open Database"}, "values": {"electron_mass_mₑ": 1.8, "electron_masses_by_direction_mₑ": {"along a": 0.93, "along b": 2.0, "normal to the ab plane": 13}, "electron_density_of_states_mass_mₑ": 2.3, "effective_density_of_conduction_states_at_300_K_per_cm3": 8.7e+19, "conduction_bottom_at": "Γ", "distance_to_the_next_conduction_band_eV": 0.21, "hole_mass_mₑ": 5.9, "hole_masses_by_direction_mₑ": {"along b": 3.4, "at 15° from c": 6.2, "at 15° from the normal to the bc plane": 20}, "hole_density_of_states_mass_mₑ": 6.4, "effective_density_of_valence_states_at_300_K_per_cm3": 4e+20, "valence_top_at": "Γ", "distance_to_the_next_valence_band_eV": 0.0}, "ground_state": {"method": "r²SCAN+rVV10", "program": "dft", "energy_above_hull_meV_per_atom": 170, "magnetic_order": "none"}, "run_times": {"this_property": ["r²SCAN+rVV10 single point with band energies, 6 runs (58 atoms, 20 k-points): from 20 s (bands at 14 k-points) to 3.7 min (bands at 320 k-points) on 16 vCPUs (AMD EPYC), summing to 12 min.", "BoltzTraP2, band interpolation and Boltzmann transport (58 atoms, 4 bands, 475 irreducible k-points): 12 s on 4 vCPUs (AMD EPYC).", "Together these used 3.1 vCPU-hours."]}}